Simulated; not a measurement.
{"formula": "Sb16Se21S3", "space_group": "P-1", "property": "point defect", "of": {"defect": "Se vacancy", "site": ["Se", "2i", 0.3904, 0.6977, 0.7104]}, "method": {"name": "r²SCAN+rVV10 supercell at one k-point, searched from several starting structures in PBEsol, corrected for its size, and set against HSE06's band edges", "program": "VASP 6.6.1, with our DFT code for the band edges and the permittivity, and pydefect 0.10.1 for the correction", "known_error": "Seven anion vacancies' levels were 0.6 eV from measured ones on average; formation energies were 0.5 eV off for Schottky and Frenkel pairs, nearly all in halides, and a like calculation of neutral oxygen vacancies was 0.8 eV off."}, "notes": ["The remaining notes are on the crystal's structure and ground state.", "Without spin–orbit coupling, a narrow gap in r²SCAN+rVV10 of a compound of Sb, Te, Hg or Tl can be too wide as well as too narrow."], "caution": "Some of these results are doubtful; see the notes after them.", "structure": {"cell": {"a": 14.046, "b": 14.048, "c": 14.379, "alpha": 108.29, "beta": 108.12, "gamma": 111.15}, "sites": [["Sb", "2i", 0.0374, 0.3669, 0.0291], ["Sb", "2i", 0.1047, 0.6399, 0.361], ["Sb", "2i", 0.1174, 0.1548, 0.1432], ["Sb", "2i", 0.1166, 0.2883, 0.5305], ["Sb", "2i", 0.1318, 0.0984, 0.8561], ["Sb", "2i", 0.1358, 0.9582, 0.4696], ["Sb", "2i", 0.155, 0.6147, 0.6472], ["Sb", "2i", 0.2123, 0.8844, 0.9696], ["Sb", "2i", 0.2896, 0.6173, 0.032], ["Sb", "2i", 0.3429, 0.8817, 0.358], ["Sb", "2i", 0.3628, 0.3984, 0.1414], ["Sb", "2i", 0.3682, 0.5397, 0.5307], ["Sb", "2i", 0.3833, 0.2131, 0.4689], ["Sb", "2i", 0.3842, 0.3445, 0.8531], ["Sb", "2i", 0.4035, 0.8698, 0.6456], ["Sb", "2i", 0.4604, 0.133, 0.97], ["Se", "2i", 0.0305, 0.9, 0.054], ["Se", "2i", 0.053, 0.8621, 0.7908], ["Se", "2i", 0.0972, 0.1549, 0.6286], ["Se", "2i", 0.0987, 0.6536, 0.8735], ["Se", "2i", 0.1016, 0.4743, 0.447], ["Se", "2i", 0.1381, 0.4453, 0.7101], ["Se", "2i", 0.148, 0.7811, 0.5556], ["Se", "2i", 0.1538, 0.0962, 0.3726], ["Se", "2i", 0.1534, 0.6006, 0.1298], ["Se", "2i", 0.1952, 0.3899, 0.2097], ["Se", "2i", 0.2206, 0.3514, 0.9453], ["Se", "2i", 0.3025, 0.1098, 0.7896], ["Se", "2i", 0.3459, 0.8998, 0.871], ["Se", "2i", 0.3509, 0.4056, 0.6268], ["Se", "2i", 0.3623, 0.0532, 0.2909], ["Se", "2i", 0.3904, 0.6977, 0.7104], ["Se", "2i", 0.3989, 0.3458, 0.369], ["Se", "2i", 0.4028, 0.0328, 0.5559], ["Se", "2i", 0.4059, 0.8506, 0.1272], ["Se", "2i", 0.4451, 0.638, 0.2116], ["Se", "2i", 0.4721, 0.6016, 0.9486], ["S", "2i", 0.1203, 0.8086, 0.3025], ["S", "2i", 0.2683, 0.1525, 0.0448], ["S", "2i", 0.3462, 0.7323, 0.4548]], "relaxed_in": "r²SCAN+rVV10", "starting_structure": "an ordered model of a disordered alloy, made by putting other elements into a structure from the Materials Project or the Crystallography Open Database and relaxing it with the learned potential PET-OMat"}, "values": {"host_band_gap_eV": 1.47, "stable_charges": [2, 0], "further_charges_may_be_stable": true, "transition_levels": [{"charges": "+2/0", "above_valence_band_eV": 0.8, "below_conduction_band_eV": 0.67}], "formation_energy_with_fermi_level_at_valence_band_top_eV": {"+2": -0.58, "+1": 0.52, "0": 1.02}, "formation_energy_with_fermi_level_in_mid_gap_eV": 0.89, "growth_for_these_energies": {"favours_the_defect": "most", "chemical_potentials_from_elements_at_0_K_eV": {"Se": -0.48}, "in_equilibrium_with": ["elemental Sb", "solid Sb₂S₃ from the Materials Project"]}, "opposite_growth": {"chemical_potentials_from_elements_at_0_K_eV": {"Se": -0.01}, "in_equilibrium_with": ["solid Sb₂S₃ from the Materials Project", "solid SbSe₂ (structure by analogy)"], "adds_to_formation_energy_eV": 0.47}, "capture_of_a_carrier": {"charge_before": 1, "captures": "electron", "zero_phonon_line_eV": 0.96, "relaxation_energy_eV": 0.53, "mean_phonon_energy_meV": 12, "huang_rhys_factor": 45.9, "classical_barrier_to_nonradiative_capture_eV": 0.09, "emission_peak_if_radiative_eV": 0.43, "emission_width_at_300_K_eV": 0.39}}, "ground_state": {"method": "r²SCAN+rVV10", "program": "our DFT code", "energy_above_hull_meV_per_atom": 2, "magnetic_order": "none"}, "notes_on_the_results": {"notes": ["Charges from +2 to 0 were calculated, in a supercell of 80 atoms whose images lie 14.0 Å apart. There, at one mean-value k-point, away from Γ, VASP relaxed nine defect structures with PBEsol, and then, with r²SCAN+rVV10, the best at each charge that the defect held. A relaxation stops, often at its first step in the second functional, once it is predicted to gain under 4 meV more in the first or 8 meV in the second, and that gain is counted. One that runs out of steps may have up to 50 meV left. The size correction (after Kumagai and Oba) uses a static permittivity taken as 12 to 104 by axis. In our DFT code's perturbation theory with r²SCAN a polar vibration is too near zero in frequency to fix the permittivity, and that vibration is taken as real and very soft. Of three sites it is on the one that is lowest at a charge of +2, by 0.19 and 0.51 eV in PBEsol. Its other charges were started only there, and on another site its levels may differ. Of the 21 sites that Se has, only three were calculated.", "Aligned by the mean electrostatic potential, HSE06's valence-band top lies 0.18 eV below r²SCAN+rVV10's, and its conduction-band bottom 0.15 eV above r²SCAN+rVV10's, whose gap is 1.13 eV with the supercell's settings. These values leave out spin–orbit coupling, which narrows the ground state's gap by 0.08 eV. Unless it is said below, a deep level stays put while those edges move, so its depth changes by that edge's shift.", "The level (+2/0) takes more than one electron at once (negative U), and there the charge +1 lies 0.29 eV higher.", "At a charge of +2, its 3 nearest Sb (at first 2.66 to 2.82 Å away) move by 0.2 to 0.5 Å outwards. At a charge of 0, its 3 nearest Sb (at first 2.66 to 2.82 Å away) move by up to 0.2 Å outwards and 0.5 Å inwards.", "These energies put the crystal 2 meV per atom above its competing phases of other formulas, which is within the functional's error, so it is taken as level with them, which narrows the chemical potentials' range or fixes them.", "At a charge of +1 the defect can capture an electron from the conduction-band bottom, which frees 0.96 eV. The atoms then move, by 9.7 amu^½ Å in mass-weighted distance, and give 0.53 eV to phonons, so the emission peaks at 0.43 eV. Of that relaxation, 0.09 eV is the correction for the cell's size, mostly for the ions' polarisation beyond it. The motion and its forces are only those within the cell. By the forces that set off that motion, the phonons' mean energy is 12 meV, and so the Huang–Rhys factor is 46. That makes the band 0.19 eV wide at half its height in the cold, and 0.39 eV at 300 K. The two states' parabolas cross 0.09 eV up, which is the classical barrier to capture without light. Any error in HSE06's gap passes into these energies. This capture is at the level (+1/0), 0.51 eV above the valence-band top and 0.96 eV below the conduction-band bottom. That isn't among the levels above, since the state at a charge of +1 misses being stable by 0.29 eV where it comes nearest. In that state, with one unpaired electron and 51% of the atoms' spin on one Sb, its 3 nearest Sb (at first 2.66 to 2.82 Å away) move by up to 0.2 Å outwards and 0.8 Å inwards. Stiff modes rule the phonons' mean energy, so the Huang–Rhys factor is a lower bound. In our tests in GaN, this method's emission peaks were 0.15 to 0.9 eV too low.", "No run was made at a negative charge, since the search stops where PBEsol shows no level of the defect's own for more electrons, so such a state isn't ruled out.", "With the Fermi level less than 0.29 eV above the valence-band top its energy is below zero, so it would form until it had pushed the Fermi level back."]}, "run_times": {"this_property": ["Our DFT code, r²SCAN single point, 2 runs (80 atoms): 41 s (8 k-points) and 96 s (3×3×3 k-mesh) on 16 vCPUs (AMD EPYC).", "Our DFT code, r²SCAN single point with band energies, 3 runs (80 atoms): from 5 s (2×2×2 k-mesh, bands at 4 k-points) to 10 s (8 k-points, bands at 72 k-points) on one H100 GPU, summing to 23 s.", "Our DFT code, r²SCAN single point with band energies (80 atoms, 8 k-points, bands at 59 k-points): 3.8 min on 16 vCPUs (AMD EPYC).", "Our DFT code, HSE06 single point with band energies (80 atoms, 4 k-points, bands at 3 k-points): 57 min on 32 vCPUs (AMD EPYC).", "Our DFT code, r²SCAN DFPT Γ-point phonons, permittivity and Born charges with their ground state (80 atoms, 18 k-points, 18-point k-mesh for the density and further k-points of its own for the field's response): 1.8 min on one H100 GPU.", "pydefect, finite-size charge corrections, 10 runs: 2 to 3 s each on 4 vCPUs (AMD EPYC), summing to 23 s.", "Its runs, timed or not, include those on the perfect crystal, and any on an element, but not those behind its hull of competing phases."]}}